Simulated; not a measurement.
{"formula": "Ba2PdCuP2", "space_group": "P-6m2", "property": "relaxed structure and formation energy", "method": {"name": "r²SCAN", "program": "dft", "known_error": "On compounds other than oxides and halides in our tests, it missed measured formation enthalpies by 0.06 eV per atom and volumes by 1.6% on average. Its competing phases and elements may have used any of our builds. Put on one zero, their energies agreed within 0.13 meV per atom in nine of ten, but about one magnetic run in fifty ended in another state."}, "notes": ["A learned potential took the relaxation's first steps, and DFT finished it. No distortion of lower symmetry was looked for, except any that an order of spins or orbitals brings, so the crystal may be unstable against one.", "The hull is built from a list of measured and predicted phases of these elements, in the same method. Most of those were relaxed by a learned potential and then loosely by DFT, which in a few left the potential's cell as it was.", "In our tests the cohesive energies of 22 transition metals missed by 0.4 eV per atom on average, and a compound carries its elements' errors in proportion.", "The states at the Fermi level are averaged over about 0.1 eV.", "A label such as P1 counts that element's sites, in the structure's order.", "Our list of phases has no other structure of this formula, so none was compared."], "structure": {"cell": {"a": 4.203, "c": 9.38}, "sites": [["Ba", "2g", 0, 0, 0.2497], ["Pd", "1c", "1/3", "2/3", 0], ["Cu", "1f", "2/3", "1/3", 0.5], ["P", "1d", "1/3", "2/3", 0.5], ["P", "1e", "2/3", "1/3", 0]], "relaxed_in": "r²SCAN", "before_relaxation": {"source": "a calculated one from the Open Quantum Materials Database", "space_group": "P-6m2", "cell": {"a": 4.239, "c": 9.46}, "sites": [["Ba", "2g", 0, 0, 0.2493], ["Pd", "1c", "1/3", "2/3", 0], ["Cu", "1f", "2/3", "1/3", 0.5], ["P", "1d", "1/3", "2/3", 0.5], ["P", "1e", "2/3", "1/3", 0]]}}, "values": {"formation_energy_eV_per_atom": -0.986, "energy_above_hull_meV_per_atom": 11, "cohesive_energy_eV_per_atom": 4.13, "band_gap_eV": 0.0, "states_at_fermi_level_per_eV_per_atom": 0.22, "unenhanced_sommerfeld_coefficient_mJ_per_K2_per_mol_of_atoms": 0.53, "density_g_per_cm3": 5.86, "volume_Å3_per_atom": 23.92, "magnetic_order": "none", "dimensions_of_bonding": 3, "is_polar": false, "nearest_neighbours_Å": {"Cu–P": 2.43, "Pd–P": 2.43, "Ba–Pd": 3.37}, "neighbours": {"Ba": "3 Pd at 3.37 Å, 6 P (3 at 3.37 and 3 at 3.38 Å) and 3 Cu at 3.38 Å [BaP₆ octahedron, angles 77 to 103°]", "Pd": "3 P at 2.43 Å and 6 Ba at 3.37 Å [PdP₃ trigonal plane]", "Cu": "3 P at 2.43 Å and 6 Ba at 3.38 Å [CuP₃ trigonal plane]", "P1": "3 Cu at 2.43 Å and 6 Ba at 3.38 Å [PCu₃Ba₆ tricapped trigonal prism]", "P2": "3 Pd at 2.43 Å and 6 Ba at 3.37 Å [PPd₃Ba₆ tricapped trigonal prism]"}, "lowest_mixture_of_other_formulas": [{"formula": "BaCuP", "space_group": "P6_3/mmc", "share_of_atoms": 0.5, "formation_energy_eV_per_atom": -0.886, "structure_is_from": "the Materials Project"}, {"formula": "BaPdP", "space_group": "P2_1/c", "share_of_atoms": 0.5, "formation_energy_eV_per_atom": -1.107, "structure_is_from": "the Materials Project"}], "energy_above_that_mixture_meV_per_atom": 11}, "notes_on_the_results": {"notes": ["Through its 6 P, Ba shares faces with 2 Ba, edges with 6 Ba, 3 Pd and 3 Cu, and corners with 12 Ba (Ba–P–Ba 138°), 3 Pd and 3 Cu. Through its 3 P, Pd shares edges with 6 Ba, and corners with 6 Ba and 6 Pd (Pd–P–Pd 120°). Through its 3 P, Cu shares edges with 6 Ba, and corners with 6 Ba and 6 Cu (Cu–P–Cu 120°).", "The formation energy is relative to bcc Ba, fcc Pd (ferromagnetic in r²SCAN, unlike the real metal; the moments lower that metal by about 10 meV per Pd atom), fcc Cu and black P (measured enthalpies usually start from red P or else from white P, which lies higher).", "No lower state came from starting with parallel or opposed spins."]}, "run_times": {"relaxation_and_ground_state": ["The learned potential PET-MAD, first guess at the structure, which DFT may not use (6 atoms): 14 s on 4 vCPUs (AMD EPYC).", "r²SCAN single point, 8 runs: from 8 s (6 atoms, 324 k-points, light settings) to 30 s (12 atoms, 162 k-points, spin-polarised, light settings) on 4 vCPUs (AMD EPYC), summing to 1.9 min.", "r²SCAN single point, 2 runs (12 atoms, 200 k-points, spin-polarised, light settings): 16 to 17 s each on 16 vCPUs (AMD EPYC).", "r²SCAN relaxation (6 atoms, 324 k-points, 5 steps): 16 s on 4 vCPUs (AMD EPYC).", "r²SCAN relaxation (6 atoms, 864 k-points, 4 steps): 11 s on 16 vCPUs (AMD EPYC).", "r²SCAN single point with band energies (6 atoms, 500 k-points, bands at 138 k-points): 17 s on 4 vCPUs (AMD EPYC).", "Together these used 22 vCPU-minutes."]}}